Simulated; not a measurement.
{"formula": "CoSO4", "space_group": "Pnma", "property": "Bader charges", "method": {"name": "r²SCAN+U (U = 2.3 eV on Co), with Bader's analysis of the density", "program": "our DFT code", "known_error": "In our tests on over 100 crystals, our DFT code's and VASP's mean charges of an element differed by 0.01 e in the median, and by about 0.3 e at most, in perchlorates, where our DFT code's match a calculation with all the electrons."}, "notes": ["A Bader charge is not an oxidation state: in a salt it's usually smaller, and in an alloy it also counts how the atoms share the space.", "Our own script averages the atoms' charges, and gives any maximum of the density on a bond between two like atoms of a non-metal or metalloid to those atoms.", "The remaining notes are on the crystal's structure and ground state.", "In our tests on oxides, the gap in r²SCAN with a U missed measured ones by 0.5 eV on average, and was about as often too wide as too narrow.", "r²SCAN+U can choose the wrong magnetic order, or give one to a crystal that really has none."], "values": {"mean_charges_e": {"Co": 1.52, "S": 4.1, "O": -1.41}, "mean_basin_volumes_Å3": {"Co": 9.6, "S": 3.4, "O": 13.8}}, "structure": {"cell": {"a": 8.636, "b": 6.693, "c": 4.746}, "sites": [["Co", "4a", 0, 0, 0], ["S", "4c", 0.1792, 0.25, 0.4783], ["O", "4c", 0.1259, 0.25, 0.776], ["O", "4c", 0.3534, 0.25, 0.462], ["O", "8d", 0.126, 0.0665, 0.3409]], "relaxed_in": "r²SCAN+U (U = 2.3 eV on Co)", "starting_structure": "a measured one from the Crystallography Open Database"}, "ground_state": {"method": "r²SCAN+U", "program": "our DFT code", "energy_above_hull_meV_per_atom": 0, "magnetic_order": "antiferromagnetic"}, "run_times": {"this_property": ["Our DFT code, r²SCAN+U single point with Bader charges (24 atoms, 144 k-points, spin-polarised): 63 s on 16 vCPUs (AMD EPYC)."]}}